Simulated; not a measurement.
{"formula": "YGa", "space_group": "Cmcm", "property": "magnetic ordering temperature, exchange couplings and magnons", "method": {"name": "r²SCAN linear response, with a classical Monte Carlo", "program": "The DFT code and UppASD 6.0.2"}, "notes": ["The spins are turned slightly, with all the electrons free to relax, and the energy is mapped on E = −Σ J e·e over pairs of unit vectors, so a positive J favours parallel spins.", "The Curie–Weiss temperature is much rougher than an ordering temperature, and can have the wrong sign where couplings compete.", "A coupling's neighbours are the number of such pairs that an atom of its first site has, on average."], "caution": "Some of these results are doubtful; see the notes after them.", "structure": {"cell": {"a": 4.32, "b": 10.872, "c": 4.07}, "sites": [["Y", "4c", 0, 0.1394, 0.25], ["Ga", "4c", 0, 0.4261, 0.25]], "relaxed_in": "r²SCAN", "starting_structure": "a measured one from the Crystallography Open Database"}, "values": {"curie_temperature_K": 75, "mean_field_temperature_K": 85, "curie_weiss_temperature_K": 85, "model_keeps_the_order": true, "magnon_bandwidth_meV": 223, "mean_spins_with_what_they_induce_μB": {"Y": 0.25}, "chief_couplings": [{"pair": "Y–Y", "distance_Å": 3.65, "neighbours": 2, "J_meV": 0.7}, {"pair": "Y–Y", "distance_Å": 3.82, "neighbours": 4, "J_meV": 1.87}, {"pair": "Y–Y", "distance_Å": 4.07, "neighbours": 2, "J_meV": 0.79}, {"pair": "Y–Y", "distance_Å": 4.32, "neighbours": 2, "J_meV": 1.13}, {"pair": "Y–Y", "distance_Å": 5.66, "neighbours": 4, "J_meV": -0.35}, {"pair": "Y–Y", "distance_Å": 6.82, "neighbours": 2, "J_meV": 0.41}, {"pair": "Y–Y", "distance_Å": 7.13, "neighbours": 8, "J_meV": 0.23}]}, "ground_state": {"method": "r²SCAN", "program": "dft", "energy_above_hull_meV_per_atom": 0, "magnetic_order": "ferromagnetic"}, "notes_on_the_results": {"notes": ["No d or f shell in it has a moment of over 0.25 μB, so the model takes the atoms with the largest moments for its spins. Such moments needn't act as rigid spins, so its temperatures may be far off.", "In this calculation it is a metal.", "All of one atom's couplings add up to: Y +22.1 meV. The model fades them out between 12 and 24 Å, and each sum is of the faded ones, though the chief couplings are given whole. Couplings that aren't listed change these sums markedly.", "In the model this order is stable against every small turn, so no spiral, canting or other order lies lower.", "Moments this small change their size as they turn, which the model leaves out, so the temperatures may be wrong by a factor of two or more.", "The magnons are from linear spin-wave theory without anisotropy, and the stiffness D of ħω = Dq² is 764 meV Å², the geometric mean of three principal values that run from 420 to 1500. That is an exchange stiffness A of 1.6 pJ/m. But the long waves depend too much on distant couplings for that to be given as a value. The higher magnons would be broadened by the electrons' spin flips. The model holds these small moments at a fixed size, so its magnons may be far off.", "The response is on a k-mesh of 864 points, with a smearing of 0.1 eV.", "A metal's distant couplings converge slowly. In our test on 142 metals of up to 16 atoms, by the force theorem, a k-mesh 1.5 times as fine, with the couplings faded out by 36 Å, changed the mean-field temperature by a median 1%. It changed those stiffnesses and magnon speeds that we would give as values by a median 3%, and one in ten by over 14%, and it reversed the order's stability against small turns in 9 of the metals.", "The remaining notes are on the crystal's structure and ground state.", "DFT often gives a metal weak moments that the real one lacks, so this one's may not be real."]}, "run_times": {"this_property": ["r²SCAN single point (4 atoms, 160 k-points, spin-polarised, light settings): 14 s on 4 vCPUs (Intel Xeon).", "r²SCAN single point with exchange couplings (4 atoms, 864 k-points, spin-polarised): 9.1 min on 4 vCPUs (Intel Xeon).", "UppASD, classical Heisenberg Monte Carlo temperature scan with the model's ground state and spin waves (2 spins and 1,230 couplings per cell, supercells of some thousands of spins): 7.6 min on 2 vCPUs (AMD EPYC).", "Together these used 53 vCPU-minutes."]}}